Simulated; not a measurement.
{"formula": "NaCo2F6", "space_group": "C2/m", "property": "band gap", "method": {"name": "HSE06, without phonons or spin–orbit coupling", "program": "dft", "known_error": "In our tests on 44 magnetic insulators of 3d metals, HSE06 missed the measured gap, mostly an edge of absorption, by 0.7 eV on average, and was usually too wide."}, "notes": ["The least direct gap is taken within one spin.", "HSE06's band edges were sought on its k-mesh, at points where the ground state's bands lie at or near their edges, and where its own levels pointed to a narrower gap. So a place that symmetry doesn't fix is usually taken from those bands, and is only rough.", "HSE06 can hold up moments and open a false gap in a compound that is really a metal, as many with one d electron or a mixed valence are.", "Coordinates of k are in the reciprocal axes of the conventional cell.", "The remaining notes are on the crystal's structure and ground state.", "r²SCAN+U can choose the wrong magnetic order, or give one to a crystal that really has none.", "With a U, an order of the d orbitals can distort a crystal far more than it really does."], "caution": "The crystal's structure or ground state is in some doubt; see the notes after the results.", "structure": {"cell": {"a": 5.238, "b": 9.087, "c": 4.782, "beta": 90.18}, "sites": [["Na", "2a", 0, 0, 0], ["Co", "4h", 0, 0.3314, 0.5], ["F", "4i", 0.3651, 0, 0.2879], ["F", "8j", 0.1794, 0.1823, 0.723]], "relaxed_in": "r²SCAN+U (U = 2.3 eV on Co)", "starting_structure": "a calculated one from the Alexandria database"}, "values": {"band_gap_eV": 0.43, "gap_type": "indirect", "valence_top_at": "zone-boundary point k = (0, 1, 0)", "conduction_bottom_at": "near k = (0.65, 0, −0.39)", "least_direct_gap_eV": 0.46, "least_direct_gap_at": "zone-boundary point k = (0, 1, 0.5)", "sizes_of_the_largest_moments_within_atomic_spheres_μB": {"Co": 2.97, "F": 0.14}}, "ground_state": {"method": "r²SCAN+U", "program": "dft", "energy_above_hull_meV_per_atom": 45, "band_gap_eV": 0.19, "magnetic_order": "ferromagnetic", "kind_of_order_is_decided_in_this_method": false}, "notes_on_the_results": {"notes": ["Both edges belong to the minority spin.", "The remaining notes are on the crystal's structure and ground state.", "The crystal's structure is within 0.1 Å of space group P-31m.", "The crystal's relaxation began in space group P-31m with 9 atoms in the primitive cell, and didn't keep that symmetry.", "Another structure of this formula, one built by analogy with a form of CaCo₂F₆, in space group P312, lies 16 meV per atom below the crystal.", "The magnetic order is undecided, since the lowest states are too close to rank with confidence."]}, "run_times": {"this_property": ["HSE06 single point with band energies, 3 runs (9 atoms, 64 k-points, spin-polarised): from 32 s (bands at 3 k-points) to 51 s (bands at 5 k-points) on 16 vCPUs (Intel Xeon), summing to 2.1 min.", "PBEsol+U single point, 2 runs (9 atoms, 3×3×3 k-mesh, spin-polarised): 8 to 9 s each on 4 vCPUs (Intel Xeon).", "PBEsol+U search for the lowest filling of the orbitals (9 atoms, 3×3×3 k-mesh, spin-polarised, light settings): 44 s on 4 vCPUs (Intel Xeon).", "Together these used 37 vCPU-minutes."]}}